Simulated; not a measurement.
{"molecule": "CClBrI2", "what": "The cross section and rate for the ionisation of bromochlorodiiodomethane by electrons, with its polarisability, in the gas", "formula": "CBrClI2", "about": "Each species is calculated as one molecule in vacuum, in its lowest form found. Molecules are chosen to fill series, and some have never been made.", "series": ["The ions of CBrI2X, in the gas", "The ions of CClI2X, in the gas", "The ions of CClBrX2, in the gas", "The ions of CClBrIₙ, in the gas"], "method": {"structure": "The lowest form found of the neutral, a singlet, from starts that the learned potential OrbMol-v2 proposed. It was relaxed in ωB97X-D3(BJ), in PySCF.", "cross_section": "The binary-encounter-Bethe (BEB) model of Kim and Rudd (Phys. Rev. A 50, 3954), a formula with no fitted constant, on the binding and kinetic energies of Hartree–Fock orbitals from PySCF 2.15.1. Those are in def2-TZVP. The level with the largest share (92%) of the orbital that ωB97X-D3(BJ)'s ion lacks is moved to ωB97M-V's vertical ionisation energy, as is any that lies above that, and the others keep Hartree–Fock's energies, which are often too deep. The rates depend strongly on those levels, so they're rougher than the peak. It's the total over all the ions that a collision gives, but leaves out excitation followed by autoionisation. Orbitals of like energies are listed together. Atoms beyond Ne have that basis uncontracted, and SBKJC core potentials, after Huo and Kim (Chem. Phys. Lett. 319, 576). Ionisation from those cores is left out.", "on_G₀W₀'s_levels": "The same sum, on ωB97X-D3(BJ)'s orbitals in that basis, with their binding energies from PySCF's G₀W₀ (density-fitted, by analytic continuation), and with no level moved. Each estimates a band of the photoelectron spectrum, without spin–orbit coupling, though beyond about 20 eV a real band often breaks up into satellites. Levels that DFT puts deeper than 40 eV only keep DFT's energies, and are marked so. A level's make-up is Löwdin's, in the free atoms' orbitals.", "dipole_and_polarisability": "ωB97M-V without its VV10 term, in PySCF, with all electrons in x2c-TZVPPall and diffuse functions. The polarisability is the electronic part alone, from the dipole in small static fields."}, "checks_against_measurements": ["On 13 measured peak cross sections of main-group molecules (etchants, CO2 and halides of Si, Ga, Ge and Sn), BEB on Hartree–Fock's levels is off by a mean of 1.54 Å² (20.6%), and it misses the limits that were set beforehand (20% in values, 50% in their differences, and 85% of those with the right sign). Its mean signed error is -9.8%, and its largest is 3.71 Å². Its differences between related molecules are 38% off, and 10 of the 11 that are clearly not zero have the right sign. On those 13, BEB on G₀W₀'s levels is off by 22.7%, and misses the limits too. On 7 more (alcohols, oxides of nitrogen and C2H2), which are too few to judge, the two are off by 12.5% and 20.6%, or 16.1% and 19.5% with a rough value for SiMe4.", "The rates, and the cross sections away from the peak, aren't checked.", "On 240 measured photoelectron bands up to 20 eV, of 50 small closed-shell molecules with no metal (matched in order), G₀W₀ is off by a mean of 0.24 eV (1.6%) and at most 1.0 eV, which passes the limit of 3% that was set beforehand. On 58 measured first bands of closed shells, many with heavy atoms, G₀W₀ is off by a mean of 0.15 eV (1.3%) and at most 0.5 eV, which passes the limit of 3% that was set beforehand. Radicals' aren't checked.", "On 16 measured polarisabilities (of hydrides, halides, three metallocenes and OsO4), ωB97M-V is off by a mean of 0.31 Å³ (3.6%), which passes the limit of 6% that was set beforehand, as do its trends. It had no case like this one, so this counts as unchecked."], "vertical_ionisation_energy_eV": {"ωB97M-V": 9.35, "PBE0-D3(BJ)": 9.05, "r²SCAN-D4": 8.9, "B2GP-PLYP-D3(BJ)": 9.19, "CCSD(T)": 9.31}, "Hartree–Fock_orbitals_[binding_eV,kinetic_eV,electrons]": [[10.0, 15.2, 2, "moved to the ionisation energy"], [10.3, 15.8, 2], [10.5, 15.9, 2], [11.1, 15.4, 2], [11.3, 21.5, 2], [11.9, 20.1, 2], [13.0, 20.9, 4], [15.9, 20.6, 4], [16.5, 24.6, 2], [21.1, 25.4, 2], [25.0, 11.8, 2], [26.5, 15.5, 2], [29.4, 15.4, 2], [32.8, 19.1, 2], [311.4, 436.5, 2]], "BEB_cross_section_Å²": {"10 eV": 0.147, "12 eV": 1.38, "15 eV": 4.42, "20 eV": 9.03, "30 eV": 14.6, "50 eV": 18.2, "70 eV": 18.4, "100 eV": 17.1, "200 eV": 12.8, "500 eV": 7.12, "1000 eV": 4.23}, "its_peak": {"eV": 61, "Å²": 18.5}, "BEB_rate_coefficient_for_Maxwellian_electrons_m³_per_s": {"kT = 2 eV": {"value": 7.2e-16, "with_the_methods'_highest_and_lowest_ionisation_energies": [7.2e-16, 8.2e-16]}, "kT = 3 eV": {"value": 5.5e-15, "with_the_methods'_highest_and_lowest_ionisation_energies": [5.5e-15, 6e-15]}, "kT = 5 eV": {"value": 3.3e-14, "with_the_methods'_highest_and_lowest_ionisation_energies": [3.3e-14, 3.4e-14]}, "kT = 10 eV": {"value": 1.5e-13, "with_the_methods'_highest_and_lowest_ionisation_energies": [1.5e-13, 1.6e-13]}}, "on_G₀W₀'s_levels": {"G₀W₀_levels_[binding_eV,kinetic_eV,electrons,make-up]": [[9.6, 15.6, 2, "93% I 5p"], [9.9, 16.4, 2, "82% I 5p"], [10.1, 17.0, 2, "70% I 5p, 23% Br 4p"], [10.6, 16.0, 2, "84% I 5p"], [10.8, 21.6, 2, "42% Br 4p, 29% I 5p"], [11.2, 19.7, 2, "58% Br 4p, 23% I 5p"], [12.1, 20.4, 4, "50% Cl 3p, 26% Br 4p"], [14.8, 21.0, 4, "32% C 2p, 24% I 5p"], [15.4, 25.0, 2, "32% Cl 3p, 30% C 2p"], [19.0, 27.1, 2, "29% I 5s, 21% C 2s"], [21.9, 11.9, 2, "81% I 5s"], [23.0, 15.0, 2, "51% I 5s"], [25.2, 15.5, 2, "52% Br 4s, 27% Cl 3s"], [27.7, 19.7, 2, "39% Cl 3s, 30% C 2s"], [285.1, 436.0, 2, "100% C 1s", "DFT's"]], "BEB_cross_section_Å²": {"10 eV": 0.118, "12 eV": 1.78, "15 eV": 5.24, "20 eV": 10.4, "30 eV": 16.4, "50 eV": 20.2, "70 eV": 20.2, "100 eV": 18.7, "200 eV": 13.9, "500 eV": 7.68, "1000 eV": 4.55}, "its_peak": {"eV": 59, "Å²": 20.4}, "BEB_rate_coefficient_for_Maxwellian_electrons_m³_per_s": {"kT = 2 eV": 8.8e-16, "kT = 3 eV": 6.6e-15, "kT = 5 eV": 3.8e-14, "kT = 10 eV": 1.7e-13}, "agreement": "Its first level, at 9.57 eV, is within 1% of ωB97M-V's vertical ionisation energy without its spin–orbit shift. Its peak is 10% above that on Hartree–Fock's levels, and its rate at kT = 3 eV is 19% above theirs."}, "in_ωB97M-V": {"dipole_moment_D": 0.46, "mean_polarisability_Å³": 17.2}, "atoms_in_ωB97X-D3(BJ)_Å": "C 0.000 0.000 0.000; Cl 0.440 -1.698 -0.026; Br 0.058 0.704 -1.790; I 1.365 1.075 1.221; I -1.965 0.218 0.777", "run_times": ["ωB97X-D3(BJ) relaxations of a neutral species, with its vibrations, and its single points in four functionals and with spin–orbit coupling, and its ions at that structure, its Hartree–Fock orbitals and its dipole in small fields, in PySCF (5 atoms): 396 s on 8 vCPUs (AMD EPYC).", "ωB97X-D3(BJ) single points of a neutral and its cation, with the neutral's Hartree–Fock orbitals and G0W0 levels, in PySCF (5 atoms): 148 s on 8 vCPUs (AMD EPYC)."]}